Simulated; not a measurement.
{"formula": "LaIn2Sn2", "space_group": "Cmcm", "property": "electric field gradients and quadrupole couplings", "method": {"name": "r²SCAN", "program": "dft", "known_error": "In our tests on 74 crystals, 83 quadrupole couplings of various elements lay typically 10% from the measured ones, and within 25% four times in five, though small ones can be far off."}, "notes": ["The gradients are for atoms at rest. Vzz is the tensor's principal value of largest size. A coupling is the size of eQVzz/h, for the isotope's tabulated quadrupole moment Q (Stone, IAEA, INDC(NDS)-0833, 2021). A site's number counts its element's sites in the structure's order.", "Spin–orbit coupling is left out, which can move the gradients at and beside In and Sn. In our tests it moved some heavy elements' by next to nothing, and Bi's in Bi₂Se₃ by over half.", "The remaining notes are on the crystal's structure and ground state.", "r²SCAN puts grey tin, the reference for Sn, about 0.1 eV per atom too far below white tin, the metal (against the real difference in Mehl et al., arXiv:2010.07168). So a metal's formation energy can be about 0.1 eV too high for each Sn atom, as our fit to measured intermetallics also finds, with a wide scatter. That changes its energy above the hull only where elemental Sn is a competing phase."], "caution": "Some of these results are doubtful; see the notes after them.", "values": {"sites": {"La": {"Vzz_1e21_V_per_m2": 4.23, "asymmetry": 0.08, "isotope": "139La", "quadrupole_coupling_size_MHz": 21.1, "highest_NQR_line_MHz": 4.52}, "In1": {"Vzz_1e21_V_per_m2": -4.77, "asymmetry": 0.79, "Vzz_axis": "along b", "isotope": "115In", "quadrupole_coupling_size_MHz": 89.0, "highest_NQR_line_MHz": 14.1}, "In2": {"Vzz_1e21_V_per_m2": 2.16, "asymmetry": 0.98, "isotope": "115In", "quadrupole_coupling_size_MHz": 40.3, "highest_NQR_line_MHz": 6.16}, "Sn1": {"Vzz_1e21_V_per_m2": 26.1, "asymmetry": 0.06}, "Sn2": {"Vzz_1e21_V_per_m2": -9.8, "asymmetry": 0.02}}}, "structure": {"cell": {"a": 4.662, "b": 25.314, "c": 4.638}, "sites": [["La", "4c", 0, 0.1479, 0.25], ["In", "4c", 0, 0.5456, 0.25], ["In", "4c", 0, 0.9557, 0.25], ["Sn", "4c", 0, 0.3582, 0.25], ["Sn", "4c", 0, 0.7494, 0.25]], "relaxed_in": "r²SCAN", "starting_structure": "a calculated one from the Alexandria database"}, "ground_state": {"method": "r²SCAN", "program": "dft", "energy_above_hull_meV_per_atom": 82, "magnetic_order": "none"}, "notes_on_the_results": {"notes": ["By Löwdin's projections, In1's p orbital along the axis of Vzz holds 0.66 electrons, and the two across it 0.59 each on average; In2's p orbital along the axis of Vzz holds 0.58 electrons, and the two across it 0.61 each on average. These counts move charge from anions to cations, so they compare only between sites with like neighbours, and to about 0.03 electron. In our tests an imbalance of under 0.2 electron followed the gradient poorly.", "At La, Sn1 and Sn2, a coarser mesh of k-points may change the gradient by up to a quarter, or by 0.04 × 10²¹ V/m² where it is small.", "Where the asymmetry is near 1, Vzz's sign and axis say little."]}, "run_times": {"this_property": ["r²SCAN single point with electric field gradients, 2 runs (10 atoms): 26 s (704 k-points) and 32 s (1,440 k-points) on 16 vCPUs (Intel Xeon).", "r²SCAN single point (10 atoms, 324 k-points): 98 s on 4 vCPUs (Intel Xeon).", "Together these used 22 vCPU-minutes."]}}